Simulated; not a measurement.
{"formula": "CoRhGa2", "space_group": "P4/mmm", "property": "magnetic ground state among collinear orders", "method": {"name": "r²SCAN", "program": "dft", "known_error": "On metals of V to Ni other than oxides and halides in our tests, it told rightly whether a magnet has a net moment or is an antiferromagnet in 82 of 96, made strong magnets' net moments 14% too large on average, and gave moments to 13 of 22 that have no magnetic order. Its competing phases and elements may have used any of our builds. Put on one zero, their energies agreed within 0.13 meV per atom in nine of ten, but about one magnetic run in fifty ended in another state."}, "notes": ["The moments are spins alone, and a site's is that within a sphere whose radius is about 0.4 of its atom's shortest bond.", "r²SCAN puts the magnetic metals Cr, Fe and Co too low in energy beside many of their compounds, so one that has been made can seem unstable, most of all where that element is among its competing phases.", "Plain r²SCAN's moments in the antiferromagnetic metals that we tested were about right where the measured ones are large, but 1 to 2 μB too high where those are about 2 μB or less. Plain r²SCAN also gives moments, small or large, to many metals that have no magnetic order."], "caution": "Some of these results are doubtful; see the notes after them.", "values": {"magnetic_order": "antiferromagnetic", "kind_of_order_is_decided_in_this_method": true, "net_moment_μB_per_formula_unit": 0.0, "site_moments_μB": {"Co": [1.26, -1.26]}, "list_of_orders": [{"order": "the ground state's order (spins opposed in all of the Co–Co pairs at 2.94 Å and all at 4.17 Å)", "energy_meV_per_magnetic_atom": -60}, {"order": "spins opposed in none of the Co–Co pairs at 2.94 Å and all at 4.17 Å", "energy_meV_per_magnetic_atom": -44}, {"order": "spins opposed in half of the Co–Co pairs at 2.94 Å and all at 4.17 Å", "energy_meV_per_magnetic_atom": -41}, {"order": "spins opposed in all of the Co–Co pairs at 2.94 Å and none at 4.17 Å", "energy_meV_per_magnetic_atom": -28}, {"order": "parallel spins (1.0 μB on Co)", "energy_meV_per_magnetic_atom": 0}]}, "structure": {"cell": {"a": 4.198, "c": 2.914}, "sites": [["Co", "1a", 0, 0, 0], ["Rh", "1c", 0.5, 0.5, 0], ["Ga", "2e", 0, 0.5, 0.5]], "relaxed_in": "r²SCAN", "starting_structure": "a calculated one from the Alexandria database"}, "ground_state": {"method": "r²SCAN", "program": "dft", "energy_above_hull_meV_per_atom": 22}, "notes_on_the_results": {"notes": ["By their coarse meshes of k-points, the list's energies can be several meV off.", "Another structure of this formula, one from Alexandria in space group P4/mmm too but with its atoms arranged differently, lies 15 meV per atom below the crystal.", "Spins are opposed in all of the Co–Co pairs at 2.91 Å and in all at 4.20 Å. The spins form alternating (111) layers, 2.1 Å apart.", "This is the lowest state found from ten collinear starts. The list's distances and energies, per Co, are from rougher runs with fewer k-points, on the structure relaxed from parallel spins. With the two compared states relaxed and with the full k-points, this state lies 64 meV per Co below parallel spins. The list leaves out further states, from +2.9 up."]}}